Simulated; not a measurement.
{"formula": "YZrFe4Si4", "space_group": "P4/mmm", "property": "magnetic ordering temperature, exchange couplings and magnons", "method": {"name": "r²SCAN linear response, with a classical Monte Carlo", "program": "The DFT code and UppASD 6.0.2"}, "notes": ["These values belong to the calculated collinear order, which may well not be the real one, and another order would have others.", "The spins are turned slightly, with all the electrons free to relax, and the energy is mapped on E = −Σ J e·e over pairs of unit vectors, so a positive J favours parallel spins.", "The Curie–Weiss temperature is much rougher than an ordering temperature, and can have the wrong sign where couplings compete.", "A coupling's neighbours are the number of such pairs that an atom of its first site has, on average.", "The remaining notes are on the crystal's structure and ground state.", "r²SCAN puts the magnetic metals Cr, Fe and Co too low in energy beside many of their compounds, so one that has been made can seem unstable, most of all where that element is among its competing phases.", "r²SCAN can give a metal moments that are too large, or that the real one lacks, and can choose the wrong order."], "caution": "Some of these results are doubtful; see the notes after them.", "structure": {"cell": {"a": 3.769, "c": 10.509}, "sites": [["Y", "1a", 0, 0, 0], ["Zr", "1d", 0.5, 0.5, 0.5], ["Fe", "4i", 0, 0.5, 0.2537], ["Si", "2g", 0, 0, 0.3901], ["Si", "2h", 0.5, 0.5, 0.1146]], "relaxed_in": "r²SCAN", "starting_structure": "a calculated one, made by putting other elements into a structure from the Materials Project or the Crystallography Open Database and relaxing it with the learned potential PET-OMat"}, "values": {"curie_temperature_K": 940, "mean_field_temperature_K": 1780, "curie_weiss_temperature_K": 1780, "model_keeps_the_order": true, "magnon_bandwidth_meV": 877, "mean_spins_with_what_they_induce_μB": {"Fe": 2.52}, "chief_couplings": [{"pair": "Fe–Fe", "distance_Å": 2.67, "neighbours": 4, "J_meV": 120.7}, {"pair": "Fe–Fe", "distance_Å": 3.77, "neighbours": 2, "J_meV": -7.0}, {"pair": "Fe–Fe", "distance_Å": 3.77, "neighbours": 2, "J_meV": -0.8}, {"pair": "Fe–Fe", "distance_Å": 5.82, "neighbours": 4, "J_meV": -11.3}, {"pair": "Fe–Fe", "distance_Å": 5.96, "neighbours": 4, "J_meV": -4.9}, {"pair": "Fe–Fe", "distance_Å": 5.96, "neighbours": 8, "J_meV": -0.7}, {"pair": "Fe–Fe", "distance_Å": 6.4, "neighbours": 4, "J_meV": 10.9}, {"pair": "Fe–Fe", "distance_Å": 6.53, "neighbours": 2, "J_meV": 8.0}, {"pair": "Fe–Fe", "distance_Å": 6.53, "neighbours": 2, "J_meV": 2.7}]}, "ground_state": {"method": "r²SCAN", "program": "dft", "energy_above_hull_meV_per_atom": 15, "magnetic_order": "ferromagnetic"}, "notes_on_the_results": {"notes": ["In this calculation it is a metal.", "All of one atom's couplings add up to: Fe +461 meV. The model fades them out between 12 and 24 Å, and each sum is of the faded ones, though the chief couplings are given whole.", "In the model this order is stable against every small turn, so no spiral, canting or other order lies lower.", "The magnons are from linear spin-wave theory without anisotropy, and the stiffness D of ħω = Dq² is 470 meV Å², the geometric mean of three principal values that run from 300 to 590. That is an exchange stiffness A of 13 pJ/m. But the long waves depend too much on distant couplings for that to be given as a value. The higher magnons would be broadened by the electrons' spin flips.", "The response is on a k-mesh of 845 points, with a smearing of 0.1 eV.", "A metal's distant couplings converge slowly. In our test on 142 metals of up to 16 atoms, by the force theorem, a k-mesh 1.5 times as fine, with the couplings faded out by 36 Å, changed the mean-field temperature by a median 1%. It changed those stiffnesses and magnon speeds that we would give as values by a median 3%, and one in ten by over 14%, and it reversed the order's stability against small turns in 9 of the metals."]}, "run_times": {"this_property": ["r²SCAN single point (10 atoms, 100 k-points, spin-polarised, light settings): 10 s on 4 vCPUs (Intel Xeon).", "r²SCAN single point with exchange couplings (10 atoms, 845 k-points, spin-polarised): 18 min on 4 vCPUs (Intel Xeon).", "UppASD, classical Heisenberg Monte Carlo temperature scan with the model's ground state and spin waves (4 spins and 3,144 couplings per cell, supercells of some thousands of spins): 6.4 min on 4 vCPUs (AMD EPYC).", "Together these used 97 vCPU-minutes."]}}